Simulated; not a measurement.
{"formula": "HoSF", "space_group": "P4/nmm", "property": "electronic permittivity and Born charges", "method": {"name": "HSE06 perturbation theory, with the ions held, on the structure from r²SCAN", "program": "our DFT code", "known_error": "In our tests of HSE06 on 19 crystals without moments, the electronic permittivity was typically 2% from the measured one, and at worst 35% too low, but no tested crystal had 4f in the core."}, "notes": ["The indices and the reflectance, at normal incidence, hold well below the gap and above the vibrations, and the polarisability is by Clausius and Mossotti's relation. A single permittivity is a mean over directions, and the single index and the reflectance follow from the mean electronic permittivity. The principal indices are listed lowest first, and the birefringence is their spread.", "Tensors have x along a and y in the plane of a and b, and a Born tensor is that of the atom at its site's listed position, with a row for each direction of the field.", "The structure's stability wasn't tested in HSE06.", "The remaining notes are on the crystal's structure and ground state.", "Ho is calculated as trivalent, with its 4f electrons held in the core, so their moment and levels are left out. Its PAW file is pslibrary's, regenerated with an added f projector that was set by agreement with VASP.", "The gap in r²SCAN is typically 20 to 30% too narrow, by our tests."], "caution": "The crystal's structure or ground state is in some doubt; see the notes after the results.", "values": {"electronic_permittivity": 5.14, "refractive_index": 2.27, "principal_refractive_indices": [2.078, 2.357, 2.357], "birefringence": 0.279, "reflectance_below_the_gap": 0.151, "electronic_polarisability_Å3_per_formula_unit": 6.57, "electronic_permittivity_tensor": [[5.56, 0, 0], [0, 5.56, 0], [0, 0, 4.32]], "born_charges_e": [{"site": "Ho", "mean": 3.89, "tensor": [[3.97, 0, 0], [0, 3.97, 0], [0, 0, 3.73]]}, {"site": "S", "mean": -2.21, "tensor": [[-2.61, 0, 0], [0, -2.61, 0], [0, 0, -1.41]]}, {"site": "F", "mean": -1.68, "tensor": [[-1.36, 0, 0], [0, -1.36, 0], [0, 0, -2.32]]}]}, "structure": {"origin_choice": 2, "cell": {"a": 3.743, "c": 6.776}, "sites": [["Ho", "2c", 0.25, 0.25, 0.226], ["S", "2c", 0.25, 0.25, 0.6453], ["F", "2a", 0.75, 0.25, 0]], "relaxed_in": "r²SCAN", "starting_structure": "a measured one from the Crystallography Open Database"}, "ground_state": {"method": "r²SCAN", "program": "our DFT code", "energy_above_hull_meV_per_atom": 0, "magnetic_order_without_4f_moments": "none"}, "notes_on_the_results": {"notes": ["The remaining notes are on the crystal's structure and ground state.", "Learned potentials relaxed some other structures of this formula and put them higher, and DFT didn't calculate them, so one may still be lower."]}, "run_times": {"this_property": ["Our DFT code, HSE06 single point (6 atoms, 75 k-points): 17 s on 16 vCPUs (AMD EPYC).", "Our DFT code, HSE06 DFPT permittivity and Born charges with their ground state (6 atoms, 75 k-points, 256-point k-mesh for the field's response in a reduced basis, 600-point k-mesh for the sum of the electric susceptibility, 32-point k-mesh for the exact exchange in that response): 5.7 min on 16 vCPUs (AMD EPYC).", "Together these used 96 vCPU-minutes."]}}